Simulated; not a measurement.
{"formula": "Ca6TiO8", "space_group": "Fm-3m", "property": "dielectric response", "method": {"name": "r²SCAN perturbation theory, at 0 K", "program": "dft", "known_error": "In our tests against measurements, in r²SCAN, electronic permittivities under 5, in transition metals' compounds, were typically 10% off (4 crystals), and static ones under 20 were 4% off (85, mostly measured at room temperature)."}, "notes": ["The indices and the reflectance, at normal incidence, hold well below the gap and above the vibrations, and the polarisability is by Clausius and Mossotti's relation.", "Tensors have x along a and y in the plane of a and b, and a Born tensor is that of the atom at its site's listed position, with a row for each direction of the field. An element's sites are numbered in the structure's order.", "The listed frequencies are harmonic, at Γ and transverse, with each degenerate set given once. Stability away from Γ wasn't calculated.", "The remaining notes are on the crystal's structure and ground state.", "In a wide-gap oxide of Ti, V, Nb, Ta, Mo or W, the gap in r²SCAN is typically 0 to 15% below the measured edge of absorption, by our tests."], "structure": {"cell": {"a": 9.416}, "sites": [["Ca", "24d", 0, 0.25, 0.25], ["Ti", "4a", 0, 0, 0], ["O", "8c", 0.25, 0.25, 0.25], ["O", "24e", 0.2131, 0, 0]], "relaxed_in": "r²SCAN", "starting_structure": "a calculated one from the Alexandria database"}, "values": {"static_permittivity": 15.3, "electronic_permittivity": 3.58, "ionic_permittivity": 11.7, "refractive_index": 1.89, "principal_refractive_indices": [1.892, 1.892, 1.892], "birefringence": 0.0, "reflectance_below_the_gap": 0.095, "electronic_polarisability_Å3_per_formula_unit": 23.0, "static_permittivity_tensor": [[15.3, 0, 0], [0, 15.3, 0], [0, 0, 15.3]], "electronic_permittivity_tensor": [[3.58, 0, 0], [0, 3.58, 0], [0, 0, 3.58]], "born_charges_e": [{"site": "Ca", "mean": 2.34, "tensor": [[2.39, 0, 0], [0, 2.31, 0.82], [0, 0.82, 2.31]]}, {"site": "Ti", "mean": 4.6}, {"site": "O1", "mean": -2.27}, {"site": "O2", "mean": -2.35, "tensor": [[-2.9, 0, 0], [0, -2.07, 0], [0, 0, -2.07]]}], "infrared_active_frequencies_cm-1": [184, 252, 303, 354, 416, 454], "permittivity_that_each_adds": [1.37, 5.09, 3.13, 1.33, 0.54, 0.23], "other_optical_frequencies_cm-1": [131, 204, 213, 322, 338, 370, 379, 404, 514, 587], "highest_polar_longitudinal_frequency_cm-1": 614}, "ground_state": {"method": "r²SCAN", "program": "dft", "energy_above_hull_meV_per_atom": 15, "magnetic_order": "none"}, "notes_on_the_results": {"notes": ["Of the 11.7 that the ions add to the mean permittivity, 5.09 comes from the vibration at 252 cm⁻¹ (kinetic energy 51% O and 48% Ca), 3.13 from that at 303 cm⁻¹ (76% Ca and 24% O) and 1.37 from that at 184 cm⁻¹ (55% Ca and 44% Ti). The polar vibrations' mean frequency, weighted by what each adds and taken over inverse squares, is 263 cm⁻¹.", "The lowest optical vibration's kinetic energy is 97% Ca, and the highest one's 100% O.", "The structure's symmetry forbids piezoelectricity."]}, "run_times": {"this_property": ["r²SCAN DFPT Γ-point phonons, permittivity and Born charges with their ground state (15 atoms, 4×4×4 k-mesh, further k-points of its own for the field's response): 2.3 min on 4 vCPUs (Intel Xeon Platinum 8259CL)."]}}